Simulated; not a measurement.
{"property": "adsorption energy beyond DFT", "adsorbate": "CF2", "adsorbate_name": "difluorocarbene", "adsorbate_formula": "CF2", "surface": "TiN(111), with a full layer of NH in the places of the next N", "series": ["Adsorption of CFx on TiN(111), with a full layer of NH in the places of the next N, changing the number of F", "Adsorption of CF2 on NHx-ended nitrides, changing the nitride", "Adsorption of CF2 on TiN(111), changing how the surface is ended"], "definition": "The energy of the slab with one adsorbate, less those of the relaxed clean slab and the free adsorbate, so that a negative one means binding. It has no zero-point, thermal or spin–orbit term.", "slab": "The slab was cut from the bulk crystal, with 7 atomic layers, of which 4 are Ti. The lowest 3 are held at the bulk's places. A held layer of O covers its back. Its cell has 48 Ti, 48 N, 12 H and 12 O, and one adsorbate on one side, which is 1.08 per nm².", "structures": "A value beyond DFT is from single points on r²SCAN+rVV10's lattice and structures, and not at its own minimum. The structure with the adsorbate is the lowest found in which it stays whole, from poses that learned potentials proposed. Its C is bonded to 1 N and 1 Ti of the surface.", "methods": {"RPA": "Exact exchange and the RPA's correlation on PBEsol's orbitals, with PAW, cutoffs of 570 eV for the orbitals and 200 eV for the response, and the DFT code's own corrections for that cutoff and for the mesh. It takes the whole slab, without spin, in a cell 24 Å high, with a shifted 2×2 mesh, and the free adsorbate in a box. The slab has Fermi–Dirac smearing of 0.1 eV.", "the functionals": "Plane-wave PAW DFT, with a dipole correction and Gaussian smearing of 0.2 eV, extrapolated to none. r²SCAN+rVV10 relaxed the slabs at a cutoff of 570 eV with a shifted 2×2 mesh, and their energies are single points with a shifted 3×3 mesh. rev-vdW-DF2 and vdW-DF2 each relaxed the lowest structure and its references again, with no search of its own (so a looser form may be lower in it) and with the slab scaled to its own lattice, at 510 eV (570 for vdW-DF2). The free adsorbate is in a box, at Γ with 0.01 eV of smearing. The DFT code's cutoffs are the middle of a smooth edge, and its single points have its search for lower electronic states. The slab's runs have no spin."}, "known_errors": {"beyond DFT": "This sort of face and adsorbate is unchecked against measurements. In tests of convergence alone, a finer mesh or a higher response cutoff moved the RPA by 0.01 eV (1%) on average.", "the functionals": "This sort of face wasn't checked against measurements. On others r²SCAN+rVV10 mostly bound small adsorbates too strongly, with mean errors of 23% for atoms, radicals and CO on bare metals, 31% for other molecules there and 41% on bare conducting compounds. Against the RPA on its own structures, on Cu, Ru, Mo and TiN, r²SCAN+rVV10 bound molecules more strongly by 0.42 eV on average (44%, in 38 cases), and atoms and radicals by 0.45 eV (12%, in 17). rev-vdW-DF2 did so by 21% and 13%. In 70 random cases, two searches that were at least as thorough as this one differed by over 0.05 eV in five (by up to 1.2 eV, or about 50%), and in a sixth only one of them found a minimum with the molecule whole. So a lower structure is missed in a few per cent or more. In 25 cases, 1.3 to 2 times the area moved the energy by 0.02 eV on average (1%), and 0.19 at most. On ten metallic faces two more held layers moved CO's and O's energies by 0.06 eV on average (2%), and by 0.13 at most."}, "notes": ["The full, ordered layer is an idealised ending.", "In r²SCAN+rVV10 the search also met a lower product of a reaction, so the whole adsorbate is at best metastable."], "adsorption_energy_eV": {"RPA": -1.03, "r²SCAN+rVV10": -1.43, "rev-vdW-DF2": -1.33, "vdW-DF2": -0.88}, "agreement": "All the methods agree on the sign.", "structure": {"about": "In Å, from the slab's nearest atom, with z along the outward normal.", "cell_ang": [[10.347, 0.0, 0.0], [-5.174, 8.961, 0.0], [0.0, 0.0, 27.0]], "adsorbate": ["C 0.54 -0.93 0.87", "F -0.41 -1.45 1.76", "F 1.46 -0.37 1.76"], "nearest_atoms_of_the_slab": ["N 0.00 0.00 0.00", "H -0.47 0.78 0.47", "Ti 0.96 -1.67 -1.06", "H 2.90 -1.63 0.73", "H -0.05 -3.33 0.73", "H 2.64 1.25 0.71", "H -2.42 -1.68 0.72", "N 2.79 -1.68 -0.28", "N 0.06 -3.26 -0.28", "N -2.50 -1.68 -0.30", "N 2.70 1.32 -0.30", "Ti 1.02 1.37 -1.41", "Ti -1.70 -0.20 -1.41", "H 0.18 2.87 0.73", "H -2.59 1.28 0.73", "N 1.81 -0.20 -2.54", "N -0.73 -1.67 -2.55", "Ti -1.64 -3.17 -1.38", "Ti 3.57 -0.16 -1.38"]}, "run_times": ["the RPA on PBEsol's orbitals, in the DFT code, 3 runs (3 to 123 atoms): 18 to 162 s each on one H200."]}